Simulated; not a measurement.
{"formula": "La8PSe4S3", "space_group": "R-3m", "property": "electric field gradients and quadrupole couplings", "method": {"name": "r²SCAN+rVV10", "program": "dft", "known_error": "In our tests on 74 crystals, 83 quadrupole couplings of various elements lay typically 10% from the measured ones, and within 25% four times in five, though small ones can be far off."}, "notes": ["The gradients are for atoms at rest. Vzz is the tensor's principal value of largest size. A coupling is the size of eQVzz/h, for the isotope's tabulated quadrupole moment Q (Stone, IAEA, INDC(NDS)-0833, 2021). A site's number counts its element's sites in the structure's order."], "caution": "Some of these results are doubtful; see the notes after them.", "values": {"sites": {"La1": {"Vzz_1e21_V_per_m2": -0.16, "asymmetry": 0.0, "Vzz_axis": "along c", "isotope": "139La", "quadrupole_coupling_size_MHz": 0.815, "highest_NQR_line_MHz": 0.175}, "La2": {"Vzz_1e21_V_per_m2": -3.92, "asymmetry": 0.02, "Vzz_axis": "along its bonds to P and Se", "isotope": "139La", "quadrupole_coupling_size_MHz": 19.5, "highest_NQR_line_MHz": 4.18}, "P": {"Vzz_1e21_V_per_m2": 0.15, "asymmetry": 0.0}, "Se1": {"Vzz_1e21_V_per_m2": 0.21, "asymmetry": 0.0}, "Se2": {"Vzz_1e21_V_per_m2": -0.95, "asymmetry": 0.56}, "S": {"Vzz_1e21_V_per_m2": -0.38, "asymmetry": 0.46, "isotope": "33S", "quadrupole_coupling_size_MHz": 0.632, "highest_NQR_line_MHz": 0.327}}}, "structure": {"cell": {"a": 8.445, "c": 20.969}, "sites": [["La", "6c", 0, 0, 0.2561], ["La", "18h", 0.1657, 0.8343, 0.0772], ["P", "3a", 0, 0, 0], ["Se", "3b", 0, 0, 0.5], ["Se", "9d", 0.5, 0, 0.5], ["S", "9e", 0.5, 0, 0]], "relaxed_in": "r²SCAN+rVV10", "starting_structure": "a calculated one from the Alexandria database"}, "ground_state": {"method": "r²SCAN+rVV10", "program": "dft", "energy_above_hull_meV_per_atom": 0, "magnetic_order": "none"}, "notes_on_the_results": {"notes": ["At La1, a coarser mesh of k-points changes the gradient by 6%.", "At P, Se1, Se2 and S, a coarser mesh of k-points may change the gradient by up to a quarter, or by 0.04 × 10²¹ V/m² where it is small."]}, "run_times": {"this_property": ["r²SCAN+rVV10 single point with electric field gradients, 2 runs (16 atoms): 16 s (6×6×6 k-mesh) and 22 s (432 k-points) on 16 vCPUs."]}}